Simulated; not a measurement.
{"formula": "Ag3Sc3ZrTe8", "space_group": "R-3m", "property": "Bader charges", "method": {"name": "r²SCAN+rVV10, with Bader's analysis of the density", "program": "our DFT code", "known_error": "In our tests on over 100 crystals, our DFT code's and VASP's mean charges of an element differed by 0.01 e in the median, and by about 0.3 e at most, in perchlorates, where our DFT code's match a calculation with all the electrons."}, "notes": ["A Bader charge is not an oxidation state: in a salt it's usually smaller, and in an alloy it also counts how the atoms share the space.", "Our own script averages the atoms' charges, and gives any maximum of the density on a bond between two like atoms of a non-metal or metalloid to those atoms.", "The values leave out spin–orbit coupling.", "The remaining notes are on the crystal's structure and ground state.", "r²SCAN+rVV10 puts Cu's and Ag's filled d levels too high, so such a compound's gap is typically 0.6 to 1.1 eV too narrow, and can close.", "With spin–orbit coupling a gap in r²SCAN+rVV10 is usually too narrow, so it needn't be nearer the real one than the gap without."], "values": {"mean_charges_e": {"Ag": 0.32, "Sc": 1.68, "Zr": 1.85, "Te": -0.98}, "mean_basin_volumes_Å3": {"Ag": 20.3, "Sc": 11.9, "Zr": 15.2, "Te": 38.3}}, "structure": {"cell": {"a": 8.294, "c": 21.056}, "sites": [["Ag", "9d", 0.5, 0, 0.5], ["Sc", "9e", 0.5, 0, 0], ["Zr", "3a", 0, 0, 0], ["Te", "6c", 0, 0, 0.2524], ["Te", "18h", 0.1662, 0.8338, 0.5863]], "relaxed_in": "r²SCAN+rVV10", "starting_structure": "a calculated one from the Alexandria database"}, "ground_state": {"method": "r²SCAN+rVV10", "program": "our DFT code", "energy_above_hull_meV_per_atom": 64, "magnetic_order": "none"}, "notes_on_the_results": {"notes": ["The remaining notes are on the crystal's structure and ground state.", "Spin–orbit coupling takes the ground state's density of states at the Fermi level from 0.00 to 0.02 per eV per atom."]}, "run_times": {"this_property": ["Our DFT code, r²SCAN+rVV10 single point with Bader charges (15 atoms, 98 k-points): 43 s on 4 vCPUs (Intel Xeon)."]}}